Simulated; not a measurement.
{"property": "core-level binding energies and their shifts (XPS)", "surface": "bare Mo(110)", "species": "SiH3(NiPr2) ((diisopropylamino)silane), adsorbed whole. Its Si is bonded to 3 Mo of the surface; 2 of its H are each bonded to 1 Mo of the surface; its N is bonded to 1 Mo of the surface.", "structure_from": "r²SCAN+rVV10 in our DFT code relaxed it, after a search with a learned potential. It's the lowest structure found in which the adsorbate stays whole, but the search also met a lower product of a reaction. In that functional it lies at -3.18 eV from the clean slab and the free adsorbate.", "series": ["Core levels after adsorption of the monoaminosilanes on bare Mo(110), changing the amino group", "Core levels after adsorption of SiH3(NiPr2) on the close-packed faces of bare metals, changing the metal", "Core levels after adsorption of SiH3(NiPr2) on the metals, nitrides and oxides that meet in selective deposition, changing the surface"], "slab": "The slab was cut from the bulk crystal, with 4 atomic layers. The lowest 2 are held at the bulk's places. Here its cell has 64 Mo, Si, 17 H, 6 C and N in all, on 1.12 nm², which makes 0.89 of the added species per nm².", "definition": "A binding energy is the energy that takes one electron out of that atom's core shell, with the other electrons relaxed and the nuclei held, as in the main line of an X-ray photoelectron spectrum (XPS). It counts from the Fermi level. For a shift from a gas, the clean face's work function is added. A shift is this line less the other, so that a positive one is a higher binding energy. Its initial-state part is the change in the depth of the shell's Kohn–Sham level without a hole, and its final-state part is the rest, which is negative where the hole is better screened. Satellites, multiplets and vibrations are left out.", "method": "Plane-wave PAW DFT in VASP 6.6.1, in r²SCAN, RPBE and PBEsol, all on that one structure, with a cutoff of 450 eV, real-space projectors, Gaussian smearing of 0.15 eV, a Γ-centred 3×3 mesh, and the Coulomb kernel cut off across the vacuum. The PAW files are Mo_sv, Si_GW, H, C and N_GW. Each energy is the difference of two self-consistent total energies, with and without the hole (ΔSCF). The hole is spherical and has no spin, and the rest of the core is frozen. The runs have no spin. The electron goes to the Fermi level. Our own classical correction, for a charge and its mirror image with the calculated dipole, takes out the repulsion of the hole's periodic images. Charges are Bader's, from critic2, and count the hole's own. They're only a rough guide to a shift, since a hole makes its atom's basin swell, and the border between two atoms of one element moves easily. So a species' gain of Bader electrons overstates what the hole draws from the slab, most of all where its atom is bonded to the surface. A bond here is a distance within about 0.4 Å of the sum of two covalent radii.", "scale": "The calculation gives only differences, so each functional is made to match one measured line of each element, which no shift depends on: Si 2p3/2 at 107.1 eV in SiH4 gas (our estimate from the 107.3 eV that Ozaki et al., 2016 give for Si 2p, which we take for the doublet's centre); N 1s at 405.52 eV in NH3 gas (as given by Jana and Herbert, 2023); C 1s at 290.84 eV in CH4 gas (as given by Wang and Chong, 2025); Mo 3d5/2 at 227.9 eV from the Fermi level in molybdenum (as given by the X-Ray Data Booklet).", "known_errors": "Our lab check was on faces of metals, clean and with atoms or small molecules. r²SCAN missed 19 measured shifts of the substrate's own top atoms by 0.07 eV on average, or 20% of their mean size (RPBE by 0.06 eV and PBEsol by 0.06 eV), and by 0.1 at most, and had the right sign in 15 of the 15 of 0.2 eV or more. It missed 34 binding energies by 0.20 eV on average, or 0.05% (RPBE by 0.26 eV and PBEsol by 0.27 eV), and by 0.7 at most. In a change of those from one species or surface to another it missed by 0.29 eV, or 23% of the changes' mean size. That met our own marks. It had no case like this one, with such a species on this sort of substrate, so these values' errors may be larger. On the molecules by which we chose the PAW files, r²SCAN's shifts differed on average from those of all-electron PySCF, whose whole core relaxes, by 0.18 eV for Si (7%; 6 molecules; 0.11 eV in the final-state part alone), 0.04 eV for N (1%; 8 molecules; 0.02 eV in the final-state part alone), 0.05 eV for C (1%; 10 molecules; 0.03 eV in the final-state part alone) and 0.17 eV for Mo (3%; 4 molecules; 0.04 eV in the final-state part alone). In tests on Al, Cu or Ru, a line moved by 0.02 eV on average and 0.07 at most with the holes twice as far apart, at the same coverage (6 holes, in PBEsol); by 0.01 eV on average and 0.02 at most with a finer k-mesh (6 holes, in PBEsol); by 0.04 eV on average and 0.14 at most with a cutoff of 600 eV and exact projectors (6 holes, in r²SCAN). At the top of a tall species the holes' distance moved one by 0.11 eV. No thicker slab of a metal was tested. No shift of a surface species from a free molecule was checked against measurements, and such a one also has the error of the face's vacuum level. The lines are for this coverage, and include the field of the species in the other cells. In three PBEsol tests outside metals, a quarter of the coverage moved a line by 0.14 to 0.37 eV, or 14 to 27% of the species' change to the vacuum level. A line also depends on its structure: bonds 0.02 Å shorter moved one molecule's Hf 4f by 0.22 eV.", "substrate": {"about": "Its own lines are of a hole in a supercell of 64 atoms of the bulk crystal, at the slab's calculated lattice. The scales' crystals have lattices of their own, so even a pure metal's line can differ a little from the one that sets its scale.", "binding_energy_eV": {"Mo 3d5/2": {"r²SCAN": 227.9, "RPBE": 227.9, "PBEsol": 227.9}}, "clean_face's_work_function_eV": {"r²SCAN": 4.63, "RPBE": 4.45, "PBEsol": 4.74}, "work_function_with_the_species_in_r²SCAN_eV": 3.52}, "lines": [{"line": "Si 2p3/2", "atom": "Si1", "which_is": "Si in SiH3(NiPr2), bonded to 3 H and N, and to 3 Mo of the surface", "atoms_like_it_with_itself": 1, "bond_lengths_ang": {"H": [1.49, 1.69, 1.71], "N": [1.85], "surface Mo": [2.54, 2.55, 2.78]}, "height_over_the_clean_face's_outermost_heavy_atom_ang": 2.0, "binding_energy_eV": {"r²SCAN": 100.38, "RPBE": 100.39, "PBEsol": 100.39}, "shifts": [{"from": "free SiH3(NiPr2)'s Si bonded to 3 H and N", "eV": {"r²SCAN": -1.4, "RPBE": -1.51, "PBEsol": -1.26}, "initial-state_part_in_r²SCAN_eV": 1.59, "final-state_part_in_r²SCAN_eV": -2.99}], "in_r²SCAN": {"bader_charge_without_and_with_the_hole_e": [1.85, 0.93], "species'_gain_of_bader_electrons_with_the_hole": 0.96, "correction_for_the_hole's_images_already_included_eV": 0.0}}, {"line": "N 1s", "atom": "N2", "which_is": "N in SiH3(NiPr2), bonded to 2 C and Si, and to Mo of the surface", "atoms_like_it_with_itself": 1, "bond_lengths_ang": {"C": [1.51, 1.51], "Si": [1.85], "surface Mo": [2.43]}, "height_over_the_clean_face's_outermost_heavy_atom_ang": 2.5, "binding_energy_eV": {"r²SCAN": 398.64, "RPBE": 398.66, "PBEsol": 398.79}, "shifts": [{"from": "free SiH3(NiPr2)'s N bonded to 2 C and Si", "eV": {"r²SCAN": -0.36, "RPBE": -0.49, "PBEsol": -0.28}, "initial-state_part_in_r²SCAN_eV": 2.24, "final-state_part_in_r²SCAN_eV": -2.6}], "in_r²SCAN": {"bader_charge_without_and_with_the_hole_e": [-1.39, -1.27], "species'_gain_of_bader_electrons_with_the_hole": 0.63, "correction_for_the_hole's_images_already_included_eV": -0.03}}, {"line": "C 1s", "atom": "C3", "which_is": "C in SiH3(NiPr2), bonded to H, N and 2 C", "atoms_like_it_with_itself": 2, "bond_lengths_ang": {"H": [1.1], "N": [1.51], "C": [1.52, 1.53]}, "height_over_the_clean_face's_outermost_heavy_atom_ang": 3.1, "binding_energy_eV": {"r²SCAN": 285.8, "RPBE": 285.76, "PBEsol": 285.78}, "shifts": [{"from": "free SiH3(NiPr2)'s C bonded to H, N and 2 C", "eV": {"r²SCAN": -0.92, "RPBE": -1.08, "PBEsol": -0.91}, "initial-state_part_in_r²SCAN_eV": 1.36, "final-state_part_in_r²SCAN_eV": -2.28}], "in_r²SCAN": {"bader_charge_without_and_with_the_hole_e": [0.38, -0.74], "species'_gain_of_bader_electrons_with_the_hole": 0.55, "range_of_the_like_atoms'_initial-state_shifts_from_this_one_eV": [0.0, 0.09], "correction_for_the_hole's_images_already_included_eV": -0.05}}, {"line": "C 1s", "atom": "C4", "which_is": "C in SiH3(NiPr2), bonded to 3 H and C", "atoms_like_it_with_itself": 4, "bond_lengths_ang": {"H": [1.09, 1.09, 1.09], "C": [1.52]}, "height_over_the_clean_face's_outermost_heavy_atom_ang": 3.7, "binding_energy_eV": {"r²SCAN": 285.02, "RPBE": 285.01, "PBEsol": 284.95}, "shifts": [{"from": "free SiH3(NiPr2)'s C bonded to 3 H and C", "eV": {"r²SCAN": -0.64, "RPBE": -0.8, "PBEsol": -0.65}, "initial-state_part_in_r²SCAN_eV": 1.26, "final-state_part_in_r²SCAN_eV": -1.9}], "in_r²SCAN": {"bader_charge_without_and_with_the_hole_e": [0.01, -1.1], "species'_gain_of_bader_electrons_with_the_hole": 0.52, "range_of_the_like_atoms'_initial-state_shifts_from_this_one_eV": [-0.01, 0.33], "correction_for_the_hole's_images_already_included_eV": -0.08}}, {"line": "Mo 3d5/2", "atom": "Mo5", "which_is": "surface Mo bonded to H and 10 Mo, and to Si of the species", "atoms_like_it_with_itself": 2, "bond_lengths_ang": {"H": [1.82], "Mo": "2.70 to 3.15", "species Si": [2.54]}, "height_over_the_clean_face's_outermost_heavy_atom_ang": 0.1, "binding_energy_eV": {"r²SCAN": 227.64, "RPBE": 227.64, "PBEsol": 227.63}, "shifts": [{"from": "the substrate's own line", "eV": {"r²SCAN": -0.26, "RPBE": -0.25, "PBEsol": -0.27}, "initial-state_part_in_r²SCAN_eV": -0.21, "final-state_part_in_r²SCAN_eV": -0.05}], "in_r²SCAN": {"bader_charge_without_and_with_the_hole_e": [0.13, -0.35], "correction_for_the_hole's_images_already_included_eV": 0.0}}, {"line": "Mo 3d5/2", "atom": "Mo6", "which_is": "surface Mo bonded to 10 Mo, and to N and Si of the species", "atoms_like_it_with_itself": 1, "bond_lengths_ang": {"Mo": "2.70 to 3.20", "species N": [2.43], "species Si": [2.78]}, "height_over_the_clean_face's_outermost_heavy_atom_ang": 0.1, "binding_energy_eV": {"r²SCAN": 227.84, "RPBE": 227.82, "PBEsol": 227.83}, "shifts": [{"from": "the substrate's own line", "eV": {"r²SCAN": -0.05, "RPBE": -0.08, "PBEsol": -0.07}, "initial-state_part_in_r²SCAN_eV": 0.09, "final-state_part_in_r²SCAN_eV": -0.14}], "in_r²SCAN": {"bader_charge_without_and_with_the_hole_e": [0.25, -0.21], "correction_for_the_hole's_images_already_included_eV": 0.0}}], "agreement_of_the_functionals": {"shifts_whose_sign_they_agree_on": 5, "shifts_whose_sign_they_disagree_on": 0, "other_shifts_within_0.1_eV_of_zero_in_one_or_more": 1, "their_mean_span": "0.14 eV, or 23% of the shifts' mean size"}, "clean_face's_top_atoms'_binding_energies_in_r²SCAN_eV": ["Mo bonded to 10 Mo, 0.0 Å deep: 227.71", "Mo bonded to 14 Mo, 2.1 Å deep: 228.03"], "structure": {"about": "In Å, with z along the outward normal. The atoms with lines are numbered, and the rest of the species and the slab's nearest atoms follow.", "cell_ang": [[10.891, 0.0, 0.0], [-3.63, 10.268, 0.0], [0.0, 0.0, 22.0]], "atoms": ["Si1 0.00 0.00 0.00", "N2 1.52 -0.95 0.49", "C3 2.60 -0.05 1.04", "C4 -0.02 -2.65 1.67", "Mo5 0.64 1.47 -1.97", "Mo6 1.63 -1.15 -1.93", "H -0.66 0.43 1.27", "H -1.09 -1.28 -0.18", "H 0.80 1.50 -0.16", "C 3.95 -0.74 1.21", "C 2.20 0.67 2.32", "C 1.39 -2.18 1.36", "C 2.20 -3.36 0.85", "H 3.96 -1.45 2.04", "H 4.26 -1.30 0.31", "H 4.71 0.02 1.40", "H 2.74 0.72 0.27", "H 2.00 -0.03 3.14", "H 1.31 1.28 2.18", "H 3.02 1.32 2.63", "H 1.83 -1.89 2.33", "H -0.51 -3.09 0.80", "H -0.66 -1.85 2.06", "H 0.04 -3.43 2.44", "H 3.20 -3.10 0.50", "H 2.31 -4.13 1.62", "H 1.61 -3.88 0.05", "Mo -1.16 -1.11 -1.98", "Mo 2.49 -3.71 -1.96", "Mo 4.33 -1.12 -2.02", "Mo 3.40 1.46 -2.04", "Mo -0.26 4.02 -2.02", "Mo -0.23 0.16 -4.18", "Mo 2.47 0.17 -4.14", "Mo 0.66 -2.40 -4.14", "Mo 1.58 2.75 -4.18", "Mo -2.09 1.47 -2.01", "Mo -0.26 -3.71 -2.05", "Mo 3.37 -2.40 -4.15", "Mo -1.15 2.73 -4.15", "Mo 2.48 4.02 -2.03", "Mo 1.58 6.58 -2.04", "Mo -2.97 3.99 -2.02", "Mo 7.01 -1.11 -2.02", "Mo 4.29 6.59 -2.03"]}, "run_times": ["the ground state of a slab in VASP, in PBEsol and then RPBE and then r²SCAN (89 atoms): 2,669 s on 16 vCPUs (AMD EPYC).", "a core hole of a slab in VASP, in PBEsol and then RPBE and then r²SCAN, 6 runs (89 atoms): 2,323 to 9,432 s each on 16 vCPUs (AMD EPYC, Intel Xeon)."]}